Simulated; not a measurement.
{"formula": "BaI2", "space_group": "Pnma", "property": "relaxed structure and ground state", "method": {"name": "SCAN", "program": "VASP 6.6.1", "in_general": "The crystal is relaxed with density functional theory in VASP, a plane-wave PAW code, using SCAN, a meta-GGA functional, with spin. DFT starts from a learned potential's guess (PET-MAD or PET-OMat) where that lies near the starting structure, and from the starting structure too where the guess goes far. A few collinear magnetic orders are tried wherever a moment survives, and the relaxation keeps the starting symmetry unless such an order lowers it. All this is at 0 K, for perfectly ordered crystals, without zero-point energy, spin–orbit coupling, a Hubbard U or long-range dispersion forces. VASP gives the energies, forces and stresses, and our own optimiser moves the atoms and the cell, with the stress corrected for the finite cutoff.", "caveats": ["Spin–orbit coupling, which is left out, may narrow this gap. In our tests on 207 iodides, pooled over methods from PBE and r²SCAN to hybrids and G₀W₀, it took 0.2 eV off the gap in the median, and up to 0.5."]}, "values": {"volume_Å3_per_atom": 42.82, "density_g_per_cm3": 5.06, "formation_energy_eV_per_atom": -2.041, "band_gap_eV": 3.8, "least_direct_gap_eV": 3.8, "magnetic_order": "none"}, "structure": {"cell": {"a": 8.952, "b": 5.342, "c": 10.745}, "sites": [["Ba", "4c", 0.2465, 0.25, 0.1182], ["I", "4c", 0.0255, 0.25, 0.8328], ["I", "4c", 0.1429, 0.25, 0.4296]], "relaxed_in": "SCAN", "starting_structure": "a measured one from the Crystallography Open Database", "before_relaxation": {"space_group": "Pnma", "cell": {"a": 8.922, "b": 5.304, "c": 10.695}, "sites": [["Ba", "4c", 0.2366, 0.25, 0.1215], ["I", "4c", 0.029, 0.25, 0.8387], ["I", "4c", 0.1393, 0.25, 0.4265]]}}, "measured": ["Measured at an unlisted temperature: a = 8.922 Å, b = 5.304 Å and c = 10.695 Å (Brackett et al., Journal of Physical Chemistry 67, 2132, 1963; COD 1527184). The relaxed volume is 1.5% larger. In the measured cell, the relaxed fractional coordinates put every atom within 0.10 Å of its measured place."], "notes_on_the_results": {"notes": ["Relaxed BaI₂: space group Pnma, 12 atoms in the primitive cell, 42.82 Å³ per atom, 5.06 g/cm³", "Neighbours: Ba has 9 I at 3.47 to 4.08 Å. I1 has 5 Ba (3 at 3.65 and 2 at 4.08 Å). I2 has 4 Ba (1 at 3.47, 2 at 3.50 and 1 at 3.59 Å).", "Formation energy: −2.041 eV per atom, from bcc Ba (space group Im-3m) and solid I₂ (space group Cmce).", "Magnetism: no moments survive from a start with parallel spins.", "Band gap (SCAN): 3.80 eV, direct, at Γ. The valence bands are as high at a point near k = (0.38, 0.23, 0), to within 0.01 eV. Spin–orbit coupling, which is left out, may narrow this gap. In our tests on 207 iodides, pooled over methods from PBE and r²SCAN to hybrids and G₀W₀, it took 0.2 eV off the gap in the median, and up to 0.5. Here k is in the reciprocal axes of the conventional cell."]}, "run_times": {"this_calculation": ["VASP, SCAN single point (12 atoms, 12 k-points, spin-polarised, light settings): 4.4 min on 4 vCPUs (AMD EPYC).", "The learned potential PET-OMat, finite-difference Hessian to precondition DFT's relaxation, 2 runs (12 atoms): 9 to 10 s each on 4 vCPUs (AMD EPYC).", "VASP, SCAN relaxation (12 atoms, 12 k-points, 6 steps): 13 min on 4 vCPUs (AMD EPYC).", "VASP, SCAN relaxation (12 atoms, 54 k-points, 3 steps): 6.5 min on 16 vCPUs (AMD EPYC).", "VASP, SCAN single point with band energies (12 atoms, 24 k-points, bands at 82 k-points): 9.1 min on 16 vCPUs (AMD EPYC).", "Together these used 5.3 vCPU-hours."]}}